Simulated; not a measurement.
{"property": "binding energies and charge levels of a defect pair", "host": "zinc-blende ZnSe", "formula": "ZnSe", "space_group": "F-43m", "defect": "In on a site of Zn next to a vacancy of Zn", "symbol": "In_Zn–v_Zn", "method": "The defects' values and the gaps are calculated by DFT, and not measured. The main ones are the hybrid HSE06's, with r²SCAN's beside them where those were obtained. The program is the DFT code, a plane-wave PAW code, at 420 eV, with one mean-value k-point in each supercell. In every functional the cell is held at r²SCAN's lattice, and the host's sites and the distances between them are r²SCAN's. At each charge r²SCAN relaxed many starts in the small cell (sites, bonds made or broken, spins and random moves), and the best of those in the main cell. HSE06 then relaxed the best few at the charges that might be stable, with further starts where a carrier might settle on one atom. Charged cells have Kumagai and Oba's correction (Phys. Rev. B 89, 195205), by our own code, with the static permittivity. Band edges are the perfect crystal's in the same functional, a hybrid's from a coarse mesh plus r²SCAN's change to a fine one, and they aren't shifted to the measured gap. As a check of the size, r²SCAN's lowest structures were relaxed again in the large cell. There is no spin–orbit coupling, dispersion term or vibrational energy. Each run's spin is collinear and fixed. Open shells with no net spin were tried only on dangling bonds in a covalent crystal, or where some moments had turned over by themselves. Holes on separate anions were mostly tried only with parallel spins, so their net spin is undecided.", "known_error": "Against 60 measured levels of pairs, most of them in Si and none a deep one in an oxide, this method's HSE06 missed by 0.09 eV on average and by at most 0.42, so close levels or spins may be in the wrong order, and 14 of the 60 came out metastable or at or beyond a band's edge. Against 18 measured binding energies HSE06 missed by 0.21 eV on average and by at most 0.74, nearly always binding too strongly. Other functionals' values weren't checked against measurements. Levels in wide-gap oxides and nitrides are probably less sure, since they move with the share of exact exchange. The large cell moved about 95% of r²SCAN's levels and bindings by 0.09 eV or less, though it tends to move a layered host's further. Searching 61 defects again, with three times the random moves, found a lower state in HSE06 for 5 of them, by 0.2 to 0.5 eV, and at 7 of 183 stable charges.", "definitions": "The two parts are nearest neighbours of their kinds of site, and an interstitial lies beside its partner or on an atom beside it. A binding energy is the separate parts' energy less the pair's, so it's positive where they attract. At a fixed charge the parts share it in the cheapest way that their counted states allow, which may leave a hole (h⁺) or an electron (e⁻) to the crystal. At a given Fermi level each has its own stable charge, and electrons come and go at that level. A neutral defect is the lowest of its neutral state and its charged ones with their carriers given to the crystal, at the band's edge or self-trapped. Each charge has the lowest sites, shape and spin that were found for it, so a level may join states on unlike sites. Levels are thermodynamic. Stable charges, structures and unlabelled values are HSE06's. A level at or just beyond an edge is of a localised state, and may lie inside the real gap, above all where HSE06's is too narrow. Another functional's values are for the same charges, from its own valence band, and may lie outside its own gap. They're left out where no such state was obtained in it, or its lowest isn't counted. A state isn't counted if a carrier has over 30% of its weight spread on the far half of the atoms, so shallow, hydrogen-like levels are missing, and such a donor or acceptor shows as charged across the gap. Nor is one in which the host breaks down at an extreme charge, by joining its anions with more holes than the parts bring or by further atoms leaving their sites, though most that have a milder charge's shape do count, as do most pairs with v_O at +2. Such states weren't searched in full. A state's energy is its cell's less the perfect cell's, with its electrons exchanged at the valence band's top and no reservoir for its atoms. Its nearest atoms are in Å from its middle. An atom's moment is the spin in its share of the cell, which can be a neighbour's dangling bond's. A small v is a vacancy.", "notes_with_values_in_HSE06_unless_they_name_another_method": ["Some of these results are doubtful; see the notes after them."], "band_gap_eV": {"HSE06": 2.42, "r2SCAN": 1.87}, "binding_energies": {"at_fixed_charge": [{"reaction": "In_Zn(+1) + v_Zn(0) → In_Zn–v_Zn(+1)", "binding_eV": {"HSE06": 0.27}}, {"reaction": "In_Zn(+1) + v_Zn(-1) → In_Zn–v_Zn(0)", "binding_eV": {"HSE06": 0.57, "r2SCAN": 0.56, "r2SCAN_in_the_large_cell": 0.54}}, {"reaction": "In_Zn(+1) + v_Zn(-2) → In_Zn–v_Zn(-1)", "binding_eV": {"HSE06": 0.85, "r2SCAN": 0.82, "r2SCAN_in_the_large_cell": 0.81}}], "by_fermi_level_in_HSE06": [{"fermi_level": "the valence band's top", "reaction": "In_Zn(+1) + v_Zn(+1) + e⁻ → In_Zn–v_Zn(+1)", "doubt": "Undecided, since in HSE06 it would move by -0.5 eV with the rearranged states that aren't counted.", "binding_eV": {"HSE06": 0.22}}, {"fermi_level": "mid-gap", "reaction": "In_Zn(+1) + v_Zn(-2) → In_Zn–v_Zn(-1)", "binding_eV": {"HSE06": 0.85}}, {"fermi_level": "the conduction band's bottom", "reaction": "In_Zn(+1) + v_Zn(-2) → In_Zn–v_Zn(-1)", "binding_eV": {"HSE06": 0.85}}], "between_neutral_defects_in_HSE06": {"binding_eV": {"HSE06": 2.39}, "with_their_carriers_in_the_crystal": ["In_Zn(+1)"]}, "further_apart_in_r2SCAN": {"charge": -1, "about": "Some pairings beyond nearest neighbours, on the nearest pair's kinds of site, each relaxed once at its spin, with no search. A negative energy means that it's bound more strongly.", "pairings": [{"sites_apart_Å": 5.67, "energy_above_the_nearest_pair_eV": {"r2SCAN": 0.24}}]}}, "stable_charges_in_HSE06": [1, 0, -1], "charge_transition_levels": [{"transition": "(+1/0)", "above_valence_band_eV": {"HSE06": 0.3}, "below_conduction_band_in_HSE06_eV": 2.12}, {"transition": "(0/-1)", "above_valence_band_eV": {"HSE06": 0.39, "r2SCAN": 0.2, "r2SCAN_in_the_large_cell": 0.18}, "below_conduction_band_in_HSE06_eV": 2.03}], "parts_alone": {"In_Zn": {"stable_charges_in_HSE06": [1], "charge_transition_levels": []}, "v_Zn": {"stable_charges_in_HSE06": [1, 0, -1, -2], "charge_transition_levels": [{"transition": "(+1/0)", "above_valence_band_eV": {"HSE06": 0.05, "r2SCAN": -0.33}, "below_conduction_band_in_HSE06_eV": 2.36}, {"transition": "(0/-1)", "above_valence_band_eV": {"HSE06": 0.6, "r2SCAN": 0.21, "r2SCAN_in_the_large_cell": 0.19}, "below_conduction_band_in_HSE06_eV": 1.82}, {"transition": "(-1/-2)", "above_valence_band_eV": {"HSE06": 0.67, "r2SCAN": 0.47, "r2SCAN_in_the_large_cell": 0.45}, "below_conduction_band_in_HSE06_eV": 1.75}]}}, "states": [{"method": "HSE06", "charge": 2, "stable_for_fermi_levels_eV": null, "net_spin_μB": 1, "structure": "One In lies on a 4-fold site of Zn, with 4 Se at 2.56 to 2.65 Å. A 4-fold site of Zn is empty, 3.94 Å from the In. Of the host's other atoms, these have drawn together: Se–Se from 4.01 to 2.40 Å. Of the host's other atoms, these have drawn apart: Zn–Se from 2.45 to 3.75 Å and Se–Zn from 2.45 to 3.63 Å. Its largest moments, in μB, are 0.58 on Se.", "energy_eV": {"HSE06": 1039.753}, "of_which_Kumagai_Oba_correction_eV": 0.404}, {"method": "HSE06", "charge": 1, "stable_for_fermi_levels_eV": [0.0, 0.3], "net_spin_μB": 0, "structure": "One In lies on a 4-fold site of Zn, with 4 Se at 2.53 to 2.60 Å. A 4-fold site of Zn is empty, 3.94 Å from the In. Of the host's other atoms, these have drawn together: Se–Se from 4.01 to 2.40 Å. Of the host's other atoms, these have drawn apart: Zn–Se from 2.45 to 3.67 Å and Zn–Se from 2.45 to 3.67 Å.", "energy_eV": {"HSE06": 1039.325}, "of_which_Kumagai_Oba_correction_eV": 0.096, "nearest_atoms": ["In -0.05 -1.39 1.39", "Se 1.57 0.55 -2.24", "Se 1.57 2.24 -0.54", "Se -1.37 0.13 -0.13", "Se -1.30 2.72 -2.72", "Se -1.44 -2.93 2.93", "Se 1.55 0.04 2.86", "Se 1.55 -2.86 -0.04"], "next_state_found": {"method": "HSE06", "higher_by_eV": {"HSE06": 0.25}, "net_spin_μB": 0, "structure": "One In lies on a 4-fold site of Zn, with 4 Se at 2.56 to 2.62 Å. A 4-fold site of Zn is empty, 3.95 Å from the In. Of the host's other atoms, these have drawn together: Se–Se from 4.01 to 2.40 Å. Of the host's other atoms, these have drawn apart: Zn–Se from 2.45 to 3.73 Å and Se–Zn from 2.45 to 3.63 Å."}}, {"method": "HSE06", "charge": 0, "stable_for_fermi_levels_eV": [0.3, 0.39], "net_spin_μB": 1, "structure": "One In lies on a 4-fold site of Zn, with 4 Se at 2.54 to 2.61 Å. A 4-fold site of Zn is empty, 3.88 Å from the In. Its largest moments, in μB, are 0.62 on Se.", "energy_eV": {"HSE06": 1039.624}, "of_which_Kumagai_Oba_correction_eV": 0, "nearest_atoms": ["In -1.37 -0.03 1.37", "Se 0.15 -1.38 -0.15", "Se 0.09 1.31 -2.72", "Se 2.72 1.31 -0.09", "Se 2.85 -1.43 -2.85", "Se -2.91 1.51 -0.04", "Se 0.04 1.51 2.91", "Se -2.92 -1.44 2.92"], "next_state_found": {"method": "HSE06", "higher_by_eV": {"HSE06": 0.05}, "net_spin_μB": 1, "structure": "One In lies on a 4-fold site of Zn, with 4 Se at 2.52 to 2.60 Å. A 4-fold site of Zn is empty, 3.93 Å from the In. Its largest moments, in μB, are 0.30 on Se and 0.30 on Se."}}, {"method": "HSE06", "charge": -1, "stable_for_fermi_levels_eV": [0.39, 2.42], "net_spin_μB": 0, "structure": "One In lies on a 4-fold site of Zn, with 4 Se at 2.52 to 2.61 Å. A 4-fold site of Zn is empty, 3.89 Å from the In.", "energy_eV": {"HSE06": 1040.011}, "of_which_Kumagai_Oba_correction_eV": 0.14, "nearest_atoms": ["In -1.38 -0.03 1.38", "Se 0.14 -1.36 -0.14", "Se 2.70 1.35 -0.06", "Se 0.06 1.35 -2.70", "Se 2.70 -1.30 -2.70", "Se 0.03 1.52 2.92", "Se -2.92 1.52 -0.03", "Se -2.93 -1.44 2.93"]}], "search": {"charges_tried": [-3, -2, -1, 0, 1, 2, 3], "r2SCAN_relaxations_in_the_small_cell": 403, "r2SCAN_relaxations_in_the_main_cell": 40, "HSE06_relaxations": 18}, "host_crystal": {"lattice": "relaxed in r²SCAN", "primitive_cell_Å": ["2.8330 -2.8330 0.0000", "-2.8330 0.0000 -2.8330", "2.8330 2.8330 0.0000"], "atoms_Å": ["Zn 0.0000 0.0000 0.0000", "Se 1.4165 -1.4165 -1.4165"], "static_permittivity_in_r2SCAN_xx_yy_zz": [9.5, 9.5, 9.5], "supercells": {"small": {"atoms": 64, "nearest_image_Å": 11.3}, "main": {"atoms": 216, "nearest_image_Å": 17.0, "matrix": [[-3, 0, 3], [-3, 0, -3], [-3, -6, -3]], "k_point": [0.23, -0.23, -0.25]}, "large": {"atoms": 440, "nearest_image_Å": 23.7}}}, "notes_on_the_results": {"notes_with_values_in_HSE06_unless_they_name_another_method": ["In_Zn–v_Zn(+1) has more bonds between the host's anions than at -1, so its further holes may be held by the rearranged host as much as by the defect.", "v_Zn(+1) has more bonds between the host's anions than at -2, so its further holes may be held by the rearranged host as much as by the defect.", "v_Zn(+2) has a state in which atoms of the host have joined or left their sites to take the further holes, which isn't counted. It would lie under the less positive charges for a Fermi level below 0.29 eV."]}, "run_times": ["search of many r²SCAN relaxations, four at a time, in the small cell, 12 runs (63 to 64 atoms): 1,163 to 2,448 s each on 16 vCPUs (AMD EPYC).", "r²SCAN relaxation, in the main cell: 73 s on 32 vCPUs (AMD EPYC).", "r²SCAN relaxation, in the main cell, 41 runs: 7 to 23 s each on one H100.", "HSE06 band edges, in the primitive cell (2 atoms): 11 s on 32 vCPUs (AMD EPYC).", "r²SCAN band edges, in the primitive cell, 2 runs (2 atoms): 5 to 31 s each on 32 vCPUs (AMD EPYC).", "HSE06 relaxation, in the main cell, 19 runs: 16 to 99 s each on one H100.", "r²SCAN relaxation, in the large cell, 4 runs: 13 to 62 s each on one H100."]}